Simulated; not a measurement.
{"series": "cyclo[CCH2CH2CHCHCH2CH2CH]* + O* → cyclo[CCCH2CH2CHCHCH2CH2]* + OH*, on the clean faces of conductors", "what_changes": "the face", "about": "These values are gathered from the members' own records, and the series may have further members that aren't given here. A pair of members is compared in the methods that have both. The methods disagree on it if two put it in opposite orders, each by more than any stated margin, and it's otherwise too close to tell if one is within that margin. Signs are counted likewise. A percentage is null where the mean size is within the margin. Agreement between methods doesn't show that they're right.", "quantities": [{"quantity": "the reaction's energy, in eV", "methods_and_checks": ["Plane-wave PAW DFT. rev-vdW-DF2 made the structures and vibrations, from starts that learned potentials proposed, and r²SCAN+rVV10, optB88-vdW and RPBE are single points on those structures. optB88-vdW is close kin to rev-vdW-DF2, so their agreement shows little, and RPBE has no dispersion, so it binds large fragments too weakly. A star marks what is adsorbed. Each fragment is alone in its cell on a clean face, where a film that grows is crowded and rough. Energies are electronic, with no zero-point energy unless they say so. Against 9 binding energies of H, O and small molecules on Ru, Rh and Ir, derived from measurements, the mean absolute error was 0.33 eV (29% of the mean size) in rev-vdW-DF2, 0.49 (43%) in r²SCAN+rVV10, 0.33 (29%) in optB88-vdW and 0.29 (25%) in RPBE. In rev-vdW-DF2, all of them were too strong. RPBE's error is mostly that of NH₃ and two alkanes, which it binds too weakly or not at all. In rev-vdW-DF2, 7 differences between them of over 0.2 eV (0.61 on average) were 25% off, and 100% had the right sign. So rev-vdW-DF2 missed our pass mark (0.2 eV and 25%, with differences under 50% off and 85% right in sign). Trends between faces are barely tested. No measured case had a halogen, a precursor or a large ligand, or was on Mo or a compound."], "members": [{"member": "Ir(100)", "rev-vdW-DF2": -0.82, "r²SCAN+rVV10": -0.89, "optB88-vdW": -0.74, "RPBE": -0.74}, {"member": "Ru(0001)", "rev-vdW-DF2": 0.17, "r²SCAN+rVV10": 0.22, "optB88-vdW": 0.14, "RPBE": 0.12}], "agreement": {"margin": 0.05, "all methods but RPBE": {"on_each_member's_sign": {"agree": 2, "disagree": 0}, "on_each_pair's_order": {"agree": 1, "disagree": 0}}, "all methods": {"on_each_member's_sign": {"agree": 2, "disagree": 0}, "on_each_pair's_order": {"agree": 1, "disagree": 0}}, "r²SCAN+rVV10 against rev-vdW-DF2": {"on_each_member's_sign": {"agree": 2, "disagree": 0}, "on_each_pair's_order": {"agree": 1, "disagree": 0}, "mean_difference": -0.01, "mean_absolute_difference_as_percent_of_the_mean_size": 12.1, "mean_absolute_difference_in_changes_between_members_as_percent_of_their_mean_size": 12.1}, "optB88-vdW against rev-vdW-DF2": {"on_each_member's_sign": {"agree": 2, "disagree": 0}, "on_each_pair's_order": {"agree": 1, "disagree": 0}, "mean_difference": 0.025, "mean_absolute_difference_as_percent_of_the_mean_size": 11.1, "mean_absolute_difference_in_changes_between_members_as_percent_of_their_mean_size": 11.1}, "RPBE against rev-vdW-DF2": {"on_each_member's_sign": {"agree": 2, "disagree": 0}, "on_each_pair's_order": {"agree": 1, "disagree": 0}, "mean_difference": 0.015, "mean_absolute_difference_as_percent_of_the_mean_size": 13.1, "mean_absolute_difference_in_changes_between_members_as_percent_of_their_mean_size": 13.1}}}, {"quantity": "the barrier, as the rise from the reactants to the highest of them, the top and the products, in eV", "methods_and_checks": ["Plane-wave PAW DFT. rev-vdW-DF2 made the structures and vibrations, from starts that learned potentials proposed, and r²SCAN+rVV10, optB88-vdW and RPBE are single points on those structures. optB88-vdW is close kin to rev-vdW-DF2, so their agreement shows little, and RPBE has no dispersion, so it binds large fragments too weakly. A star marks what is adsorbed. Each fragment is alone in its cell on a clean face, where a film that grows is crowded and rough. Energies are electronic, with no zero-point energy unless they say so. Against 15 barriers of small molecules on Ru, Rh, Ir and NiAl, derived from measurements (three are those of functionals that match molecular beams, one of them RPBE), the mean absolute error was 0.41 eV (46% of the mean size) in rev-vdW-DF2, 0.50 (55%) in r²SCAN+rVV10, 0.35 (39%) in optB88-vdW and 0.16 (18%) in RPBE. On average rev-vdW-DF2 put the 7 from the gas 0.56 eV (77%) too low, the 5 splittings on the surface 0.29 eV (31%) too low and the 3 recombinations 0.28 eV (22%) too high. In rev-vdW-DF2, 29 differences between them of over 0.2 eV (0.87 on average) were 58% off, and 86% had the right sign. So rev-vdW-DF2 missed our pass mark (0.2 eV and 25%, with differences under 50% off and 85% right in sign). RPBE met it. Trends between faces are barely tested. No measured case had a halogen, a precursor or a large ligand, or was on Mo or a silicide."], "members": [{"member": "Ir(100)", "rev-vdW-DF2": 0.31, "r²SCAN+rVV10": 0.42, "optB88-vdW": 0.26, "RPBE": 0.27}, {"member": "Ru(0001)", "rev-vdW-DF2": 1.12, "r²SCAN+rVV10": 1.22, "optB88-vdW": 1.13, "RPBE": 1.12}], "agreement": {"margin": 0.05, "all methods but RPBE": {"on_each_member's_sign": {"agree": 2, "disagree": 0}, "on_each_pair's_order": {"agree": 1, "disagree": 0}}, "all methods": {"on_each_member's_sign": {"agree": 2, "disagree": 0}, "on_each_pair's_order": {"agree": 1, "disagree": 0}}, "r²SCAN+rVV10 against rev-vdW-DF2": {"on_each_member's_sign": {"agree": 2, "disagree": 0}, "on_each_pair's_order": {"agree": 1, "disagree": 0}, "mean_difference": 0.105, "mean_absolute_difference_as_percent_of_the_mean_size": 14.7, "mean_absolute_difference_in_changes_between_members_as_percent_of_their_mean_size": 1.2}, "optB88-vdW against rev-vdW-DF2": {"on_each_member's_sign": {"agree": 2, "disagree": 0}, "on_each_pair's_order": {"agree": 1, "disagree": 0}, "mean_difference": -0.02, "mean_absolute_difference_as_percent_of_the_mean_size": 4.2, "mean_absolute_difference_in_changes_between_members_as_percent_of_their_mean_size": 7.4}, "RPBE against rev-vdW-DF2": {"on_each_member's_sign": {"agree": 2, "disagree": 0}, "on_each_pair's_order": {"agree": 1, "disagree": 0}, "mean_difference": -0.02, "mean_absolute_difference_as_percent_of_the_mean_size": 2.8, "mean_absolute_difference_in_changes_between_members_as_percent_of_their_mean_size": 4.9}}}]}